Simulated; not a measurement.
{"formula": "Mg2Au6Sn", "space_group": "C2/m", "property": "electric field gradients and quadrupole couplings", "method": {"name": "r²SCAN", "program": "dft", "known_error": "These runs use's own PAW data, which differ from the ground state's."}, "notes": ["The gradients are for atoms at rest. Vzz is the tensor's principal value of largest size. A coupling is the size of eQVzz/h, for the isotope's tabulated quadrupole moment Q (Stone, IAEA, INDC(NDS)-0833, 2021). A site's number counts its element's sites in the structure's order.", "Spin–orbit coupling is left out, which can move the gradients at and beside Au and Sn. In our tests it moved some heavy elements' by next to nothing, and Bi's in Bi₂Se₃ by over half."], "caution": "Some of these results are doubtful; see the notes after them.", "values": {"sites": {"Mg": {"Vzz_1e21_V_per_m2": 0.88, "asymmetry": 0.35, "isotope": "25Mg", "quadrupole_coupling_size_MHz": 4.22, "highest_NQR_line_MHz": 1.24}, "Au1": {"Vzz_1e21_V_per_m2": -12.9, "asymmetry": 0.5, "Vzz_axis": "along its bonds to Au and Sn", "isotope": "197Au", "quadrupole_coupling_size_MHz": 171, "highest_NQR_line_MHz": 88.8}, "Au2": {"Vzz_1e21_V_per_m2": -10.3, "asymmetry": 0.4, "Vzz_axis": "at 87° to its shortest bond (to Mg)", "isotope": "197Au", "quadrupole_coupling_size_MHz": 137, "highest_NQR_line_MHz": 70.2}, "Sn": {"Vzz_1e21_V_per_m2": 8.05, "asymmetry": 0.54}}}, "structure": {"cell": {"a": 4.934, "b": 14.749, "c": 5.139, "beta": 118.47}, "sites": [["Mg", "4g", 0, 0.334, 0], ["Au", "4i", 0.3385, 0, 0.1663], ["Au", "8j", 0.1641, 0.1722, 0.3203], ["Sn", "2c", 0, 0, 0.5]], "relaxed_in": "r²SCAN", "starting_structure": "a calculated one from the Alexandria database"}, "ground_state": {"method": "r²SCAN", "program": "dft", "energy_above_hull_meV_per_atom": 57, "magnetic_order": "none"}, "notes_on_the_results": {"notes": ["By Löwdin's projections in the DFT code, Au1's d orbitals hold 9.74 electrons, and dxy + dx²−y² − (dxz + dyz)/2 − dz² is +0.03, with z along the axis of Vzz; Au2's d orbitals hold 9.79 electrons, and dxy + dx²−y² − (dxz + dyz)/2 − dz² is 0.00, with z along the axis of Vzz. These counts move charge from anions to cations, so they compare only between sites with like neighbours, and to about 0.03 electron. A positive imbalance makes Vzz more positive, but uneven p orbitals, which aren't counted, often outweigh it.", "The gradient at Au1 and Au2 is less sure than the known error says. Those of linear gold(I) were 11 to 38% too small, and those of square-planar gold(III) up to 1.9 mm/s off, most of all where the measured one is near zero.", "At Mg and Sn, a coarser mesh of k-points may change the gradient by up to a quarter, or by 0.04 × 10²¹ V/m² where it is small."]}, "run_times": {"this_property": ["r²SCAN single point with electric field gradients (9 atoms, 2,808 k-points): 1.8 min on 16 vCPUs (Intel Xeon).", "r²SCAN single point with electric field gradients on a coarser k-mesh as a check (9 atoms, 1,404 k-points): 37 s on 16 vCPUs (Intel Xeon).", "r²SCAN single point (9 atoms, 600 k-points): 19 s on 16 vCPUs (AMD EPYC).", "Together these used 44 vCPU-minutes."]}}